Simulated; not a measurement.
{"formula": "Pd4PtBi2", "space_group": "C2/m", "property": "electric field gradients and quadrupole couplings", "method": {"name": "r²SCAN", "program": "our DFT code", "known_error": "These runs use's own PAW data, which differ from the ground state's."}, "notes": ["Spin–orbit coupling is left out, which can move the gradients at and beside Pt and Bi. In our tests it moved some heavy elements' by next to nothing, and Bi's in Bi₂Se₃ by over half.", "We haven't compared a gradient at Pt with measurement, so the known error doesn't cover it."], "caution": "Some of these results are doubtful; see the notes after them.", "values": {"sites": {"Pd1": {"Vzz_1e21_V_per_m2": 3.8, "asymmetry": 0.2, "isotope": "105Pd", "quadrupole_coupling_size_MHz": 60.7, "highest_NQR_line_MHz": 18.1}, "Pd2": {"Vzz_1e21_V_per_m2": 6.03, "asymmetry": 0.43, "isotope": "105Pd", "quadrupole_coupling_size_MHz": 96.3, "highest_NQR_line_MHz": 27.9}, "Pt": {"Vzz_1e21_V_per_m2": -16.2, "asymmetry": 0.31}, "Bi": {"Vzz_1e21_V_per_m2": -19.4, "asymmetry": 0.01, "Vzz_axis": "at 32° to its shortest bond (to Pd)", "isotope": "209Bi", "quadrupole_coupling_size_MHz": 198, "highest_NQR_line_MHz": 33.1}}}, "structure": {"cell": {"a": 9.307, "b": 3.959, "c": 8.006, "beta": 116.46}, "sites": [["Pd", "4i", 0.2422, 0, 0.8683], ["Pd", "4i", 0.2533, 0, 0.3768], ["Pt", "2a", 0, 0, 0], ["Bi", "4i", 0.4975, 0, 0.7371]], "relaxed_in": "r²SCAN", "starting_structure": "a calculated one from the Alexandria database"}, "ground_state": {"method": "r²SCAN", "program": "our DFT code", "energy_above_hull_meV_per_atom": 56, "magnetic_order": "none"}, "notes_on_the_results": {"notes": ["The gradients are for atoms at rest. Vzz is the tensor's principal value of largest size. A coupling is the size of eQVzz/h, for the isotope's tabulated quadrupole moment Q (Stone, IAEA, INDC(NDS)-0833, 2021, and for Bi arXiv:2503.19488). A site's number counts its element's sites in the structure's order.", "By Löwdin's projections in our DFT code, Bi's p orbital along the axis of Vzz holds 1.10 electrons, and the two across it 1.00 each on average. These counts move charge from anions to cations, so they compare only between sites with like neighbours, and to about 0.03 electron. In our tests an imbalance of under 0.2 electron followed the gradient poorly.", "The gradient at Pd1, Pd2 and Pt is what is left of large parts that cancel. In our repeats of gradients over 0.3 × 10²¹ V/m² that passed our other checks, our DFT code's and VASP's sizes differed by over a quarter at 3 of 36 sites of Pd.", "At Pd1, Pd2 and Pt, a coarser mesh of k-points may change the gradient by up to a quarter, or by 0.04 × 10²¹ V/m² where it is small."]}, "run_times": {"this_property": ["Our DFT code, r²SCAN single point with electric field gradients (7 atoms, 3,267 k-points): 80 s on 16 vCPUs (Intel Xeon).", "Our DFT code, r²SCAN single point with electric field gradients on a coarser k-mesh as a check (7 atoms, 1,512 k-points): 2.4 min on 4 vCPUs (Intel Xeon).", "Our DFT code, r²SCAN single point (7 atoms, 756 k-points): 15 s on 16 vCPUs (AMD EPYC).", "Together these used 35 vCPU-minutes."]}}